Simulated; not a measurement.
{"material": "amorphous SiO₂/largely crystalline HfO₂ with an oxide layer of 50% Be and 50% V, at 10.9×10¹⁴ cations/cm²", "family": "thinner and thicker dipole layers between amorphous silica and largely crystalline hafnia", "design": {"dopant": "V", "codopant": "Be", "share": 50, "cations": 12}, "added_cations_1e14_per_cm2": {"Be": 5.44, "V": 5.44}, "method": "Learned potentials made this structure. NEP89 quenched the two films, and PET-MAD relaxed them, and then, with every mass set to 25 u, melted the middle of the stack at 5000 K, held it at 3200 K for 4.5 ps, cooled it to 1400 K in 9 ps and then to 100 K, and relaxed it. r²SCAN at 500 eV (PAW, Γ point, dipole correction) then relaxed it for up to 12 steps, towards 0.12 eV/Å. Atoms tagged 0 stayed where the potentials put them, and those tagged 2 moved as one body. The undoped stacks' and crystalline oxides' values were calculated beforehand in the DFT code, with the same PAW files. A threshold shift is the vacuum step of a blank, which is the same stack with a layer of HfO₂, less this stack's. The blank's layer has as many cations as this one. What HSE06 adds to the blank is taken from a blank with eight. No cell was tested for whether bonds still join the silica to the hafnia.", "check_against_measurements": "At this dose the method failed its check. With La, Al and Y, mean shifts from the blank were 0.37 V off, where predicting no shift gives 0.29, though the three came out in the measured order. From the stack with no layer, which wasn't the check's zero, they were 0.20 V off. The measured values were interpolated or scaled from other doses, and the other elements and quantities are unchecked at this one. No measured shift was compared for Be. No measured shift was compared for V.", "limits": "There is no silicon channel, gate metal or fixed charge, and the layer was put at the interface by hand. The potentials have no explicit long-range electrostatics. PET-MAD's energies favour large dipoles more than r²SCAN's do, so it probably exaggerates differences between layers. The slab's free faces can set its gap. The melt's height is fixed by an assumed volume for each oxide, which the added thickness mostly repeats.", "note": "This is one small glass. Its step scatters from glass to glass by 0.6 to 1.2 V, depending on the layer, so only the mean of many is a prediction. A state's shares are as the DFT code divides it among the atoms, and another division would give other shares.", "zero_of_the_shifts": "The blank only adds HfO₂ to HfO₂, which should shift nothing, yet its vacuum step lies 0.41 ± 0.05 V from that of the stack with no layer, for an unknown cause. So the zero of these shifts is unsure by about that much, and those from the blank were mostly more negative than the measured ones. This layer's mean shift is negative from the blank and positive from the stack with no layer, so the calculation doesn't show which way it moves a threshold.", "threshold_shift_of_all_cells_V": {"mean": -0.042, "standard_error": 0.078, "cells": 124, "mean_from_the_stack_with_no_layer": 0.357}, "r2SCAN": {"vacuum_step_hafnia_less_silica_eV": -1.41, "slab_gap_eV": 2.045, "highest_filled_state_shares": {"Si": 0.0, "O": 0.95, "Hf": 0.05, "V": 0.0, "Be": 0.0}, "lowest_empty_state_shares": {"Si": 0.0, "O": 0.27, "Hf": 0.03, "V": 0.7, "Be": 0.0}, "threshold_shift_V": -0.525, "largest_force_left_eV_per_angstrom": 0.105, "dopants": {"Be": {"effective_coordination_number": 3.41, "oxygen_bond_angstrom": 1.587, "share_of_its_oxygens_on_Si": 0.44, "share_of_its_oxygens_on_Hf": 0.44}, "V": {"effective_coordination_number": 3.61, "oxygen_bond_angstrom": 1.714, "share_of_its_oxygens_on_Si": 0.21, "share_of_its_oxygens_on_Hf": 0.54}}, "Si_O_Si_bridges": 41, "oxygens_on_one_Si": 14, "O_O_bonds": 0}, "structure_from_the_learned_potentials": {"cell_angstrom": [10.5, 10.5, 30.0], "elements": "Si O Si Si Si O O Si O O Si O O O O O Si O Si O O O O Si O Si Si O O O O Si O O O Si Si Si O O O Si Si Si Si O Si O O O O O O Si O O Si O O O O O O O O O Si O O Si O O Hf Hf O O O O Hf O Hf O O O O O O O Hf O O O O Hf Hf O O O Hf Hf O O Hf Hf O O O Hf O O O O O O O Hf Hf O Hf O O O O O O O O Hf O Hf O Hf Hf O O Hf O Hf O Hf O Hf Hf O V O O O V O O V O V O O O O Be V O O Be O O O O V O Be O O Be Be O Be O", "tags": "000101000001100001110101011000110100001110110110101011000011010011101011212221211122111211212222122122212211221122212211112211121211211221221111111111111111111111111111111111111", "positions_angstrom": [[4.517, 4.554, 6.2], [3.075, 4.313, 6.893], [4.161, 9.939, 6.217], [6.426, 8.854, 12.238], [8.043, 7.101, 6.283], [4.535, 0.757, 10.149], [4.951, 3.144, 5.544], [3.866, 0.668, 8.698], [1.1, 3.578, 8.56], [8.564, 9.489, 8.649], [5.426, 1.963, 6.561], [9.74, 0.076, 10.818], [0.728, 1.643, 12.364], [9.339, 2.092, 8.288], [1.422, 2.11, 6.453], [8.844, 5.83, 5.686], [1.598, 0.598, 7.034], [4.689, 6.83, 15.728], [3.953, 10.437, 11.395], [7.335, 9.722, 11.182], [9.036, 8.365, 6.345], [5.292, 4.962, 11.969], [6.899, 2.22, 7.126], [7.568, 4.519, 19.25], [2.257, 0.732, 8.512], [5.161, 6.319, 11.077], [8.658, 9.482, 10.266], [7.51, 6.721, 7.78], [4.508, 1.939, 7.915], [8.569, 0.456, 6.392], [1.161, 7.304, 10.65], [10.196, 6.987, 11.274], [5.689, 4.797, 7.307], [4.358, 1.363, 14.688], [2.621, 10.382, 5.998], [6.006, 6.187, 8.079], [9.541, 4.578, 6.402], [8.461, 1.982, 6.907], [5.028, 9.668, 12.301], [5.6, 5.937, 9.594], [9.166, 8.043, 10.711], [9.264, 9.726, 7.181], [2.966, 1.307, 13.879], [2.486, 7.959, 11.293], [1.624, 3.633, 7.007], [2.994, 9.344, 10.634], [10.036, 0.638, 12.28], [5.227, 0.574, 5.746], [6.208, 7.418, 11.55], [0.638, 4.596, 6.143], [3.644, 6.847, 11.219], [5.017, 7.252, 7.358], [10.255, 6.952, 12.906], [1.314, 9.221, 13.969], [9.304, 4.631, 8.036], [4.519, 5.859, 5.209], [5.155, 7.275, 5.732], [0.322, 10.137, 7.226], [0.123, 5.651, 20.438], [3.257, 1.043, 12.319], [6.736, 7.377, 5.348], [6.536, 2.795, 13.898], [4.384, 8.617, 5.311], [4.37, 9.854, 7.857], [9.556, 5.592, 10.854], [9.756, 3.185, 10.48], [9.519, 4.221, 11.71], [8.979, 3.137, 5.885], [2.201, 10.482, 14.448], [10.008, 3.449, 8.92], [2.252, 2.807, 14.031], [0.219, 4.188, 12.787], [3.662, 2.954, 23.271], [1.979, 6.605, 20.616], [8.906, 1.543, 22.785], [3.665, 1.582, 24.745], [1.915, 4.072, 22.968], [6.586, 0.165, 17.739], [0.164, 2.957, 23.266], [7.03, 2.461, 21.198], [5.341, 1.351, 20.706], [4.549, 4.07, 14.526], [5.411, 1.543, 22.785], [3.66, 6.841, 24.716], [1.767, 2.388, 19.246], [0.317, 7.999, 21.139], [5.872, 8.496, 19.284], [1.918, 9.328, 22.957], [5.337, 6.857, 20.594], [7.191, 3.595, 17.911], [7.163, 4.402, 24.789], [2.872, 1.295, 16.861], [3.66, 4.399, 24.791], [0.166, 8.212, 23.237], [5.411, 5.55, 24.355], [8.911, 4.069, 22.974], [2.372, 4.678, 16.112], [3.669, 9.638, 24.775], [8.916, 0.287, 24.363], [4.676, 0.474, 16.642], [5.411, 4.07, 22.979], [0.165, 4.402, 24.784], [7.166, 8.208, 23.241], [4.06, 4.16, 19.674], [0.162, 6.842, 24.709], [5.408, 6.797, 22.763], [3.785, 2.727, 21.143], [9.079, 7.156, 20.527], [5.42, 9.326, 22.96], [1.915, 6.801, 22.759], [6.655, 5.754, 14.25], [3.729, 5.51, 21.132], [7.16, 1.584, 24.746], [0.167, 9.639, 24.775], [0.165, 1.583, 24.736], [8.859, 1.591, 20.617], [3.667, 8.209, 23.238], [7.16, 6.842, 24.717], [1.109, 1.392, 17.56], [3.614, 8.079, 20.974], [0.348, 3.407, 17.381], [2.221, 5.628, 13.814], [8.907, 6.798, 22.759], [7.17, 9.639, 24.78], [3.93, 9.539, 17.99], [7.192, 7.616, 21.194], [3.557, 0.11, 20.54], [1.914, 5.55, 24.347], [2.12, 7.799, 18.941], [7.16, 2.956, 23.272], [0.231, 2.774, 21.135], [7.849, 1.754, 17.123], [8.913, 5.55, 24.35], [8.822, 3.604, 19.807], [7.148, 0.146, 20.34], [5.418, 0.288, 24.364], [1.919, 1.545, 22.783], [0.385, 3.948, 19.424], [8.915, 9.327, 22.958], [1.918, 0.288, 24.361], [10.373, 0.3, 20.874], [1.634, 1.086, 20.781], [3.686, 5.903, 17.107], [5.061, 9.429, 15.497], [2.958, 9.277, 19.297], [5.848, 2.195, 16.394], [1.048, 7.991, 15.003], [6.895, 8.536, 13.745], [5.998, 7.998, 15.29], [5.122, 2.302, 18.977], [0.157, 0.435, 15.997], [9.33, 0.702, 14.948], [8.96, 2.301, 15.486], [5.961, 4.512, 13.524], [9.191, 1.339, 18.506], [0.034, 5.408, 15.405], [6.138, 4.829, 20.038], [8.091, 0.001, 15.726], [2.9, 4.276, 14.637], [0.773, 6.336, 14.221], [10.357, 9.944, 13.464], [7.028, 7.976, 16.491], [1.066, 2.967, 12.997], [8.108, 3.885, 12.414], [2.102, 8.473, 12.78], [4.55, 4.238, 17.593], [1.596, 10.352, 18.93], [7.15, 9.479, 19.006], [2.198, 4.994, 19.112], [7.868, 2.591, 13.171], [8.636, 8.687, 19.118], [8.275, 5.947, 19.08], [5.319, 2.583, 14.894], [0.874, 4.42, 16.329], [8.734, 1.247, 13.107], [5.619, 3.156, 17.671], [4.431, 6.406, 18.843]]}, "structure_after_r2SCAN": {"cell_angstrom": [10.5, 10.5, 30.0], "elements": "Si O Si Si Si O O Si O O Si O O O O O Si O Si O O O O Si O Si Si O O O O Si O O O Si Si Si O O O Si Si Si Si O Si O O O O O O Si O O Si O O O O O O O O O Si O O Si O O Hf Hf O O O O Hf O Hf O O O O O O O Hf O O O O Hf Hf O O O Hf Hf O O Hf Hf O O O Hf O O O O O O O Hf Hf O Hf O O O O O O O O Hf O Hf O Hf Hf O O Hf O Hf O Hf O Hf Hf O V O O O V O O V O V O O O O Be V O O Be O O O O V O Be O O Be Be O Be O", "tags": "000101000001100001110101011000110100001110110110101011000011010011101011212221211122111211212222122122212211221122212211112211121211211221221111111111111111111111111111111111111", "positions_angstrom": [[4.517, 4.554, 6.2], [3.075, 4.313, 6.893], [4.161, 9.939, 6.217], [6.477, 8.877, 12.232], [8.043, 7.101, 6.283], [4.512, 0.77, 10.157], [4.951, 3.144, 5.544], [3.866, 0.668, 8.698], [1.1, 3.578, 8.56], [8.564, 9.489, 8.649], [5.426, 1.963, 6.561], [9.722, 0.192, 10.888], [0.854, 1.684, 12.371], [9.339, 2.092, 8.288], [1.422, 2.11, 6.453], [8.844, 5.83, 5.686], [1.598, 0.598, 7.034], [4.878, 6.914, 15.851], [3.969, 10.494, 11.448], [7.347, 9.748, 11.152], [9.036, 8.365, 6.345], [5.342, 4.993, 12.02], [6.899, 2.22, 7.126], [7.669, 4.642, 19.44], [2.257, 0.732, 8.512], [5.244, 6.353, 11.116], [8.711, 9.548, 10.286], [7.51, 6.721, 7.78], [4.508, 1.939, 7.915], [8.569, 0.456, 6.392], [1.239, 7.282, 10.854], [10.242, 7.052, 11.438], [5.689, 4.797, 7.307], [4.456, 1.483, 14.852], [2.621, 10.382, 5.998], [6.006, 6.187, 8.079], [9.541, 4.578, 6.402], [8.461, 1.982, 6.907], [5.046, 9.631, 12.264], [5.614, 5.973, 9.609], [9.315, 8.167, 10.8], [9.264, 9.726, 7.181], [3.097, 1.413, 13.987], [2.549, 8.007, 11.443], [1.624, 3.633, 7.007], [2.905, 9.441, 10.777], [10.129, 0.711, 12.352], [5.227, 0.574, 5.746], [6.344, 7.403, 11.593], [0.638, 4.596, 6.143], [3.763, 6.965, 11.296], [5.017, 7.252, 7.358], [10.279, 7.031, 13.078], [1.416, 9.331, 14.077], [9.304, 4.631, 8.036], [4.519, 5.859, 5.209], [5.155, 7.275, 5.732], [0.322, 10.137, 7.226], [0.235, 5.798, 20.592], [3.438, 1.142, 12.433], [6.736, 7.377, 5.348], [6.627, 2.87, 14.034], [4.384, 8.617, 5.311], [4.37, 9.854, 7.857], [9.55, 5.691, 10.995], [9.746, 3.278, 10.483], [9.542, 4.269, 11.758], [8.979, 3.137, 5.885], [2.329, 10.579, 14.53], [10.008, 3.449, 8.92], [2.341, 2.9, 14.092], [0.25, 4.183, 12.814], [3.777, 3.095, 23.463], [2.089, 6.744, 20.805], [9.02, 1.684, 22.978], [3.779, 1.722, 24.937], [2.029, 4.213, 23.161], [6.743, 0.259, 17.903], [0.278, 3.098, 23.458], [7.14, 2.606, 21.378], [5.457, 1.481, 20.908], [4.641, 4.176, 14.622], [5.525, 1.684, 22.977], [3.774, 6.982, 24.908], [1.896, 2.542, 19.416], [0.426, 8.132, 21.325], [6.004, 8.614, 19.432], [2.032, 9.469, 23.149], [5.452, 6.981, 20.754], [7.301, 3.698, 18.118], [7.277, 4.543, 24.982], [2.988, 1.402, 17.027], [3.774, 4.54, 24.983], [0.28, 8.352, 23.429], [5.525, 5.691, 24.547], [9.026, 4.21, 23.166], [2.497, 4.789, 16.232], [3.783, 9.778, 24.967], [9.03, 0.428, 24.555], [4.803, 0.589, 16.802], [5.525, 4.21, 23.171], [0.279, 4.543, 24.976], [7.28, 8.349, 23.433], [4.143, 4.276, 19.844], [0.276, 6.982, 24.901], [5.523, 6.938, 22.955], [3.9, 2.858, 21.327], [9.19, 7.294, 20.714], [5.534, 9.467, 23.152], [2.029, 6.942, 22.951], [6.746, 5.831, 14.234], [3.844, 5.643, 21.294], [7.274, 1.724, 24.939], [0.281, 9.78, 24.967], [0.279, 1.724, 24.928], [8.979, 1.741, 20.81], [3.781, 8.35, 23.431], [7.274, 6.983, 24.91], [1.244, 1.522, 17.735], [3.747, 8.211, 21.161], [0.478, 3.543, 17.537], [2.253, 5.737, 13.948], [9.021, 6.939, 22.952], [7.284, 9.779, 24.972], [4.051, 9.702, 18.191], [7.302, 7.771, 21.374], [3.676, 0.242, 20.752], [2.029, 5.691, 24.54], [2.239, 7.963, 19.152], [7.274, 3.096, 23.464], [0.356, 2.927, 21.312], [7.969, 1.876, 17.294], [9.027, 5.69, 24.542], [8.938, 3.753, 20.008], [7.254, 0.281, 20.538], [5.532, 0.428, 24.556], [2.033, 1.686, 22.976], [0.494, 4.09, 19.59], [9.029, 9.468, 23.15], [2.033, 0.428, 24.553], [10.501, 0.462, 21.07], [1.764, 1.246, 20.969], [3.861, 5.991, 17.236], [5.246, 9.542, 15.685], [3.083, 9.427, 19.501], [5.972, 2.314, 16.56], [1.12, 8.15, 15.164], [6.942, 8.652, 13.756], [6.15, 8.099, 15.353], [5.238, 2.385, 19.148], [0.322, 0.651, 16.088], [9.457, 0.89, 15.088], [9.04, 2.466, 15.644], [6.039, 4.568, 13.574], [9.301, 1.494, 18.683], [0.133, 5.547, 15.583], [6.229, 4.958, 20.21], [8.267, 0.12, 15.874], [2.982, 4.374, 14.736], [0.844, 6.498, 14.399], [10.477, 10.035, 13.539], [7.288, 8.021, 16.444], [1.165, 3.014, 13.018], [8.125, 3.916, 12.449], [2.211, 8.475, 12.958], [4.68, 4.334, 17.767], [1.727, 10.514, 19.121], [7.284, 9.614, 19.206], [2.305, 5.133, 19.298], [7.928, 2.654, 13.255], [8.772, 8.828, 19.294], [8.361, 6.082, 19.283], [5.428, 2.699, 15.053], [0.996, 4.552, 16.482], [8.869, 1.363, 13.234], [5.74, 3.244, 17.872], [4.531, 6.552, 18.985]]}, "run_times": ["melt and quench of 2 cells with the learned potential PET-MAD, 64 runs (177 atoms): 2,160 to 5,797 s each on 4 vCPUs (AMD EPYC, Intel Xeon).", "r²SCAN relaxation, 128 runs (177 atoms): 133 to 955 s each on 16 vCPUs (AMD EPYC, Intel Xeon).", "HSE06 single point, 4 runs (177 atoms): 702 to 1,275 s each on 16 vCPUs (AMD EPYC, Intel Xeon)."]}